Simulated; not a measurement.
{"subject": "Diffusion of one Fe adatom on bare GaAs(110)", "series": ["Adatoms on bare GaAs(110), in which the adatom changes", "Fe adatoms on bare faces of compounds and semiconductors, in which the substrate changes"], "substrate": "The cell has Ga₃₀As₃₀ and one adatom, in 11.98 × 11.30 Å at 90°, and is 24.0 Å high. The slab was cut from the bulk crystal, with 5 atomic layers and a bare, relaxed back. The lowest 2 are held. Its lattice constants are r²SCAN+rVV10's. The clean slab was relaxed in each semilocal method, also from one random shake, which found nothing lower by over 0.02 eV.", "method": {"r²SCAN+rVV10": "Plane-wave PAW in the DFT code, with a cutoff of 510 eV (the middle of a smooth one), 2 × 2 k-points shifted off Γ, Gaussian smearing of 0.01 eV extrapolated to zero, and a dipole correction. Spin is collinear, with a free moment. Each site and saddle is converged to 0.03 eV/Å on DFT's own forces, and each saddle's DFT curvature along its path is negative or nearly zero, unless a doubt says otherwise. Forces had an SCF tolerance of 1e-6 eV an atom, which is looser than the default. Each energy had the default, and the program's search for lower electronic states.", "rev-vdW-DF2": "Converged in the same way in the same cell, with a cutoff of 420 eV. r²SCAN+rVV10's points didn't give its barriers, so it had a search of its own, from those paths.", "PBEsol": "Converged in the same way in the same cell, with a cutoff of 420 eV. r²SCAN+rVV10's points didn't give its barriers, so it had a search of its own, from those paths.", "HSE06+D3(BJ)": "Single points on r²SCAN+rVV10's structures, at 420 eV, with the search for lower electronic states. D3 has its published weights, under which its coefficients can jump along a path, so the barriers are HSE06's without it. Only each route's highest saddle was repeated.", "search": "The learned potential PET-OMat-S v1.0.0, corrected to this case's 66 r²SCAN+rVV10 points, proposed the structures. From 16 unlike places it found 6 sites and traced 8 paths between sites. Exchange with the surface's atoms isn't covered. Every energy here is DFT's, but which sites a saddle joins, and the stability of each point in other directions, rest on that corrected potential. Its last rounds also let routes stop at minima beneath the surface that lie above the lowest site, and those then count among its sites.", "left_out": "The energies have no zero-point or thermal part, and no spin–orbit coupling. The cell is neutral, and the surface has no defects but those named."}, "known_errors": ["Against 87 measured barriers on flat faces, mostly of metals, r²SCAN+rVV10's median error is 26% (0.08 eV), more often too high than too low, which misses our mark of 20%. Between cases that share an adatom or a substrate and differ by over 0.1 eV, it has the right order in 169 of 186 pairs, with a mean error of 47% of the mean difference. The measurements have errors too, and those of different laboratories sometimes differ severalfold. Only 9 of them aren't on metals (Ge(001), Si(001), TiO2(110), graphene), and there the median error is 31% (0.09 eV), or 26% in PBEsol.", "Against 26 measured adsorption energies of metal atoms, nearly all on metals, r²SCAN+rVV10's median error is 26% (0.53 eV; always guessing the measured median gives 15%), and it binds too strongly in 21. That misses our mark of 10%.", "A harder search from other starts, begun on another potential, was made for 19 random cases of this sort (4 slower ones, on the less symmetric faces above all, had not ended, and may do worse). It changed 1 of 18 barriers by over 0.03 eV (+0.12 eV), and 3 more had a value in only one of the searches. Rearranged structures are only met by chance, and it met one over 0.1 eV below the usual search's lowest in 4 of those cases. In one its lowest site was 0.1 eV (3%) lower.", "Thicker or wider slabs of this sort weren't tried with an adatom."], "meanings": "An adsorption energy is from the clean slab and the free atom, and is negative where the atom binds. A barrier for hopping is the highest saddle on the lowest route that was found from the adatom's lowest site to a copy of it, less that site's energy. A structure counts as rearranged, and not as a site, if an atom of the slab has left its place, or if the adatom lies over 2 Å below where it would touch the slab from above (by covalent radii).", "doubts": ["Some of these results are doubtful; see the notes after them."], "energies_eV": {"barrier for hopping, in the easiest direction": {"r²SCAN+rVV10": 0.494, "rev-vdW-DF2": 0.555, "PBEsol": 0.615, "HSE06": 0.36}, "barrier for hopping, in any other direction": {"r²SCAN+rVV10": 0.934, "HSE06": 1.126}, "adsorption energy": {"r²SCAN+rVV10": -2.796, "rev-vdW-DF2": -2.898, "PBEsol": -3.51, "HSE06+D3(BJ)": -1.957}}, "not_found": ["The barrier for hopping in any other direction isn't given in PBEsol, as its search lost r²SCAN+rVV10's route beneath the surface, which happens if a minimum there falls below the site. ", "The barrier for hopping in any other direction isn't given in rev-vdW-DF2, as rev-vdW-DF2's lowest route misses r²SCAN+rVV10's saddle, though it converged that at 0.81 eV. That route's top lies 1.40 eV above the site."], "agreement_between_methods": ["The barrier for hopping spans 0.255 eV among these 4 methods, or 50% of their mean size.", "The adsorption energy spans 1.553 eV among these 4 methods, or 56% of their mean size.", "They agree on the sign of each energy that more than one of them gives."], "rates_per_second": {"about": "At 25, 100, 250 and 400 °C, for crossing one copy of that saddle from the site that its barrier counts from, by transition-state theory with no tunnelling or recrossing. Every method takes r²SCAN+rVV10's prefactors, which treat the adatom alone, on a held slab, as a quantum harmonic oscillator. The prefactors haven't been checked against measurements, and an error of 0.1 eV in a barrier changes a rate 49-fold at 25 °C and 5.6-fold at 400 °C.", "hopping, in the easiest direction": {"prefactor": "2.4e12, 2.4e12, 2.4e12, 2.4e12 (from vibrations of 3.2, 4.6 and 5.2 THz at the site, and 4.9 and 6.6 THz across the saddle)", "r²SCAN+rVV10": "1.1e4, 5.1e5, 4.2e7, 4.8e8", "rev-vdW-DF2": "9.9e2, 7.6e4, 1.1e7, 1.7e8", "PBEsol": "9.6e1, 1.2e4, 2.9e6, 6.0e7", "HSE06": "2.0e6, 3.3e7, 8.2e8, 4.8e9", "fastest_over_slowest": "2.0e4, 2.8e3, 2.9e2, 81"}, "hopping, in any other direction": {"prefactor": "1.5e12, 1.5e12, 1.5e12, 1.5e12 (from vibrations of 3.2, 4.6 and 5.2 THz at the site, and 6.4 and 7.8 THz across the saddle)", "r²SCAN+rVV10": "2.4e-4, 3.7e-1, 1.5e3, 1.6e5", "HSE06": "1.4e-7, 9.4e-4, 2.2e1, 5.7e3", "fastest_over_slowest": "1.8e3, 3.9e2, 71, 27"}}, "routes_in_r²SCAN+rVV10": {"barrier for hopping, in the easiest direction": "The route runs along the [1-10] chains. On the corrected potential the route has 2 moves, of 2.4 and 2.5 Å, and advances by (-4.0, 0.0) Å.", "barrier for hopping, in any other direction": "The route runs across the [1-10] chains. On the corrected potential the route has 5 moves, of 2.4, 1.3, 1.9, 2.3 and 2.4 Å, and advances by (0.0, -5.6) Å. It stops at a minimum beneath the surface. "}, "sites_and_saddles_in_r²SCAN+rVV10": {"lowest site": {"nearest_neighbours_A": "2 Ga at 2.48, 1 Ga at 2.56, 1 As at 2.65, 1 As at 2.75, 2 As at 2.76", "height_over_the_clean_slab's_outermost_atom_A": -0.44, "most_displaced_atom_of_the_slab": "Ga, by 0.39 Å", "adatom's_Bader_charge_e": 0.47, "adatom's_Hirshfeld_moment_muB": 2.7, "cell's_moment_muB": 2.0, "highest_filled_and_lowest_empty_level_at_the_sampled_k_points_from_the_vacuum_eV": {"r²SCAN+rVV10": [-4.77, -3.82], "HSE06+D3(BJ)": [-4.74, -3.63]}, "atoms_around_the_adatom_A": "Fe 0.00 0.00 0.00; Ga -2.10 1.33 0.05; Ga 2.10 1.33 0.05; Ga 0.00 -1.70 -1.91; As 0.00 2.60 0.48; As 0.00 -2.72 0.38; As 2.01 -0.23 -1.88; As -2.01 -0.23 -1.88; Ga 0.00 3.86 -1.64"}, "saddle of the hop in the easiest direction": {"energy_over_the_lowest_site_eV": 0.494, "nearest_neighbours_A": "1 As at 2.41, 1 As at 2.45, 1 Ga at 2.45, 1 Ga at 2.46", "height_over_the_clean_slab's_outermost_atom_A": -0.19, "most_displaced_atom_of_the_slab": "Ga, by 0.45 Å", "adatom's_Bader_charge_e": 0.43, "adatom's_Hirshfeld_moment_muB": 2.65, "cell's_moment_muB": 2.0, "highest_filled_and_lowest_empty_level_at_the_sampled_k_points_from_the_vacuum_eV": {"r²SCAN+rVV10": [-4.6, -4.02], "HSE06+D3(BJ)": [-4.72, -3.75]}, "adatom's_rough_share_of_the_motion_along_the_path": 0.87, "atoms_around_the_adatom_A": "Fe 0.00 0.00 0.00; As 0.87 -2.24 0.22; As -1.17 0.53 -2.08; Ga -1.16 2.16 -0.07; Ga 0.92 -0.89 -2.10; Ga -1.17 -3.33 -0.47; As 2.91 0.54 -2.05; As 0.88 3.54 0.23; As -3.10 -2.07 0.19; Ga 2.86 2.36 -0.43; Ga -3.12 -0.92 -2.00"}, "saddle of the hop in another direction": {"energy_over_the_lowest_site_eV": 0.934, "place": "beneath the surface", "nearest_neighbours_A": "1 Ga at 2.30, 1 As at 2.32, 1 Ga at 2.39, 1 Ga at 2.49, 1 As at 2.59", "height_over_the_clean_slab's_outermost_atom_A": -2.34, "most_displaced_atom_of_the_slab": "Ga, by 0.46 Å", "adatom's_Bader_charge_e": 0.27, "adatom's_Hirshfeld_moment_muB": 2.24, "cell's_moment_muB": 2.0, "highest_filled_and_lowest_empty_level_at_the_sampled_k_points_from_the_vacuum_eV": {"r²SCAN+rVV10": [-4.54, -3.99], "HSE06+D3(BJ)": [-4.44, -3.82]}, "adatom's_rough_share_of_the_motion_along_the_path": 0.9, "atoms_around_the_adatom_A": "Fe 0.00 0.00 0.00; Ga 1.26 1.88 0.43; As 1.24 0.17 -1.95; Ga -1.20 -0.91 1.85; Ga -0.84 -1.33 -1.93; As 0.93 0.24 2.40; As -0.90 -2.69 0.19; As -0.90 3.02 0.18; Ga -2.81 1.44 0.32; As -2.81 0.17 -1.84; Ga 2.95 -0.87 1.66; Ga 3.18 -1.29 -1.90; As -3.14 0.32 2.53; As 3.09 -2.70 0.09"}, "other site 1, beneath the surface": {"energy_over_the_lowest_site_eV": 0.041, "place": "beneath the surface", "nearest_neighbours_A": "1 As at 2.33, 1 Ga at 2.39, 2 Ga at 2.51, 1 As at 2.64, 2 As at 2.75", "height_over_the_clean_slab's_outermost_atom_A": -2.14, "most_displaced_atom_of_the_slab": "As, by 0.32 Å", "adatom's_Bader_charge_e": 0.29, "adatom's_Hirshfeld_moment_muB": 2.36, "cell's_moment_muB": 2.0, "highest_filled_and_lowest_empty_level_at_the_sampled_k_points_from_the_vacuum_eV": {"r²SCAN+rVV10": [-4.81, -3.98]}, "atoms_around_the_adatom_A": "Fe 0.00 0.00 0.00; As 0.00 0.92 -2.14; Ga 0.00 2.37 0.29; Ga -2.03 0.04 1.47; Ga 2.03 0.04 1.47; As 0.00 1.00 2.45; As -1.97 -1.91 -0.05; As 1.97 -1.91 -0.05; Ga -2.02 -0.51 -2.09; Ga 2.02 -0.51 -2.09; Ga 0.00 -3.40 0.01"}, "other site 2": {"energy_over_the_lowest_site_eV": 0.244, "nearest_neighbours_A": "1 Ga at 2.46, 1 As at 2.62, 1 As at 2.64, 1 As at 2.73", "height_over_the_clean_slab's_outermost_atom_A": 0.31, "most_displaced_atom_of_the_slab": "Ga, by 0.64 Å", "adatom's_Bader_charge_e": 0.54, "adatom's_Hirshfeld_moment_muB": 3.43, "cell's_moment_muB": 4.0, "highest_filled_and_lowest_empty_level_at_the_sampled_k_points_from_the_vacuum_eV": {"r²SCAN+rVV10": [-4.71, -3.82]}, "atoms_around_the_adatom_A": "Fe 0.00 0.00 0.00; Ga -0.02 2.42 -0.42; As 1.91 -1.75 -0.38; As -1.95 -1.74 -0.38; As -0.03 0.96 -2.55; Ga -0.02 -3.04 -1.05; Ga 1.93 -0.49 -2.57; Ga -1.98 -0.49 -2.57"}}, "in_the_other_searches": {"rev-vdW-DF2": {"lowest site": {"nearest_neighbours_A": "1 Ga at 2.46, 1 Ga at 2.47, 1 Ga at 2.56, 1 As at 2.63, 1 As at 2.71, 2 As at 2.74", "size_of_the_adatom's_moment_muB": 2.37}, "saddle of the easiest hop": {"nearest_neighbours_A": "2 As at 2.39, 1 Ga at 2.43, 1 Ga at 2.45", "size_of_the_adatom's_moment_muB": 2.4}}, "PBEsol": {"lowest site": {"nearest_neighbours_A": "2 Ga at 2.46, 1 Ga at 2.51, 1 As at 2.60, 1 As at 2.69, 2 As at 2.70", "size_of_the_adatom's_moment_muB": 2.33}, "saddle of the easiest hop": {"nearest_neighbours_A": "1 As at 2.35, 1 As at 2.37, 2 Ga at 2.41", "size_of_the_adatom's_moment_muB": 2.34}}}, "clean_surface": {"band_edges_on_a_Γ_centred_2x2_mesh_from_the_vacuum_eV": {"r²SCAN+rVV10": [-5.17, -4.16], "HSE06+D3(BJ)": [-5.33, -4.0]}, "the_same_at_the_k_points_of_the_adatom's_runs,_which_can_miss_the_edges": {"r²SCAN+rVV10": [-5.54, -3.85], "HSE06+D3(BJ)": [-5.7, -3.67]}}, "free_atom": {"moment_muB": {"r²SCAN+rVV10": 4.0, "rev-vdW-DF2": 4.0, "PBEsol": 4.0, "HSE06+D3(BJ)": 4.0}}, "notes_on_the_results": {"doubts": ["The search met a structure in which the atom has gone beneath the surface, or displaced or reacted with its atoms, and which is 0.07 eV lower in rev-vdW-DF2 and 0.26 eV lower in PBEsol. So any barriers are those of a metastable adatom, and the barrier to that structure, which wasn't calculated, may be lower.", "At the lowest site the atom lies within the top layers, with six or more of their atoms around it, so it is no ordinary adatom.", "The saddle of the hop in another direction lies beneath the surface.", "In rev-vdW-DF2 and PBEsol the spin differs between a site and its saddle. The barrier assumes that it changes freely, and a crossing of the two states elsewhere on the path could lie higher."]}, "run_times": ["r²SCAN+rVV10 relaxation of a clean slab (60 atoms): 88 s on 16 vCPUs (AMD EPYC).", "search for sites and paths on the learned potential PET-OMat-S v1.0.0 (61 atoms): 124 s on 8 vCPUs (Intel Xeon).", "r²SCAN+rVV10 single points that steer the search in the DFT code, 11 runs (61 atoms): 15 to 34 s each on one H100.", "search for sites and paths on the learned potential PET-OMat-S v1.0.0, corrected to the DFT points so far, 13 runs (61 atoms): 88 to 784 s each on 8 vCPUs (AMD EPYC, Intel Xeon).", "r²SCAN+rVV10 points that settle a minimum, and its search for lower states, in the DFT code, 4 runs (61 atoms): 43 to 60 s each on one H100.", "r²SCAN+rVV10 points that settle a saddle, and its search for lower states, in the DFT code, 7 runs (61 atoms): 29 to 270 s each on one H100.", "r²SCAN+rVV10 single point of a clean slab, with the search for lower states, in the DFT code (60 atoms): 128 s on 16 vCPUs (AMD EPYC).", "r²SCAN+rVV10 states of a free atom in the DFT code (1 atoms): 74 s on 8 vCPUs (AMD EPYC).", "r²SCAN+rVV10 single point of a clean slab, for its band edges, in the DFT code (60 atoms): 7 s on one H200.", "r²SCAN+rVV10 single points for the adatom's vibrations in the DFT code, 3 runs (61 atoms): 29 to 64 s each on one H100.", "rev-vdW-DF2 relaxation of a clean slab, 2 runs (60 atoms): 38 to 86 s each on 16 vCPUs (AMD EPYC, Intel Xeon).", "rev-vdW-DF2 single point of a clean slab, with the search for lower states, in the DFT code (60 atoms): 60 s on 16 vCPUs (AMD EPYC).", "rev-vdW-DF2 states of a free atom in the DFT code (1 atoms): 234 s on 8 vCPUs (AMD EPYC).", "rev-vdW-DF2 points that settle a minimum, and its search for lower states, in the DFT code, 4 runs (61 atoms): 34 to 64 s each on one H100.", "rev-vdW-DF2 points that settle a saddle, and its search for lower states, in the DFT code, 4 runs (61 atoms): 48 to 58 s each on one H100.", "rev-vdW-DF2 single points that steer the search in the DFT code, 6 runs (61 atoms): 17 to 29 s each on one H100.", "PBEsol relaxation of a clean slab, 2 runs (60 atoms): 19 to 67 s each on 16 vCPUs (AMD EPYC, Intel Xeon).", "PBEsol single point of a clean slab, with the search for lower states, in the DFT code (60 atoms): 86 s on 16 vCPUs (Intel Xeon).", "PBEsol states of a free atom in the DFT code (1 atoms): 20 s on 8 vCPUs (AMD EPYC).", "PBEsol points that settle a minimum, and its search for lower states, in the DFT code, 5 runs (61 atoms): 33 to 57 s each on one H100.", "PBEsol points that settle a saddle, and its search for lower states, in the DFT code, 4 runs (61 atoms): 35 to 63 s each on one H100.", "PBEsol single points that steer the search in the DFT code, 6 runs (61 atoms): 14 to 22 s each on one H100.", "HSE06+D3(BJ) single point of a clean slab, with the search for lower states, in the DFT code (60 atoms): 33 s on one H200.", "HSE06+D3(BJ) states of a free atom in the DFT code (1 atoms): 105 s on 8 vCPUs (AMD EPYC 9755).", "HSE06+D3(BJ) single point of a clean slab, for its band edges, in the DFT code (60 atoms): 12 s on one H200.", "HSE06+D3(BJ) single points, with the search for lower states, in the DFT code (61 atoms): 210 s on one H100."]}